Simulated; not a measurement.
{"formula": "Ag3TaSe4", "space_group": "P-43m", "property": "effective masses", "method": {"name": "r²SCAN+rVV10 without spin–orbit coupling or phonons, as the bare bands' conductivity masses, averaged over each edge's carriers at 300 K", "program": "The DFT code and BoltzTraP2 26.3.1", "known_error": "In our tests against HSE06 with spin–orbit coupling, r²SCAN's mean masses were 8% off for the electrons of 12 semiconductors and 13% off for the holes of nine, which were mostly too light."}, "notes": ["The distance to the next band is the least at one k-point, among the states within 0.1 eV of the edge.", "Spin–orbit coupling on its heavy atoms can change the masses markedly.", "Spin–orbit coupling splits a degenerate valence top, and in our tests on nine cubic crystals made the holes' density-of-states mass 1.8 times lighter.", "Coordinates of k are in the reciprocal axes of the conventional cell.", "The remaining notes are on the crystal's structure and ground state.", "r²SCAN+rVV10 puts Cu's and Ag's filled d levels too high, so such a compound's gap is typically 0.6 to 1.1 eV too narrow, and can close."], "caution": "Some of these results are doubtful; see the notes after them.", "values": {"electron_mass_mₑ": 1.1, "electron_density_of_states_mass_mₑ": 1.8, "effective_density_of_conduction_states_at_300_K_per_cm3": 6.3e+19, "conduction_bottom_at": "Γ", "distance_to_the_next_conduction_band_eV": 0.3, "hole_mass_mₑ": 0.74, "hole_density_of_states_mass_mₑ": 1.9, "effective_density_of_valence_states_at_300_K_per_cm3": 6.7e+19, "valence_top_at": "R", "distance_to_the_next_valence_band_eV": 0.0}, "structure": {"cell": {"a": 6.152}, "sites": [["Ag", "3c", 0, 0.5, 0.5], ["Ta", "1b", 0.5, 0.5, 0.5], ["Se", "4e", 0.2679, 0.2679, 0.2679]], "relaxed_in": "r²SCAN+rVV10", "starting_structure": "a calculated one, made by putting other elements into a structure from the Materials Project or the Crystallography Open Database and relaxing it with the learned potential PET-OMat"}, "ground_state": {"method": "r²SCAN+rVV10", "program": "dft", "energy_above_hull_meV_per_atom": 11, "magnetic_order": "none"}, "notes_on_the_results": {"notes": ["Three bands meet at the valence top.", "HSE06 puts the conduction bottom at X, so the electrons' masses may differ from these.", "With spin–orbit coupling the conduction bottom is at a point near k = (0.5, 0.02, 0.02), so the electrons' masses may differ from these."]}, "run_times": {"this_property": ["r²SCAN+rVV10 single point with band energies, 2 runs (8 atoms, 54 k-points): 13 s (bands at 19 k-points) and 18 s (bands at 57 k-points) on 4 vCPUs (AMD EPYC).", "r²SCAN+rVV10 single point with band energies, 4 runs (8 atoms, 54 k-points): from 16 s (bands at 228 k-points) to 22 s (bands at 320 k-points) on 16 vCPUs (AMD EPYC), summing to 78 s.", "BoltzTraP2, band interpolation and Boltzmann transport (8 atoms, 6 bands, 370 irreducible k-points): 9 s on 4 vCPUs (AMD EPYC).", "Together these used 23 vCPU-minutes."]}}